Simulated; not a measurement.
{"formula": "K2NaInF6", "space_group": "Fm-3m", "property": "elastic stiffness", "method": {"name": "r²SCAN, from the stresses under strains of about 1% with the atoms relaxed, at 0 K", "program": "dft", "known_error": "In our tests of r²SCAN on semiconductors and insulators without moments, the bulk modulus was typically 6% from the measured one (167 crystals), and the shear modulus 4%, mostly too high (57)."}, "notes": ["The constants are the independent ones, in Voigt's notation.", "The first three moduli are a polycrystal's, as Hill's means of Reuss's and Voigt's bounds, and they give the sound speeds and the Debye temperature. The hydrostatic bulk modulus is a single crystal's, in the limit of zero pressure. The minimum conductivity is Cahill's estimate of what vibrations alone would carry in the same solid fully disordered, at high temperature, and isn't the crystal's.", "An elastically stable crystal can still have unstable vibrations.", "The remaining notes are on the crystal's structure and ground state.", "A real form can lie above another if it is made at high pressure or temperature. DFT can also misrank two forms, as r²SCAN puts rutile above anatase, and hcp Co above bcc.", "The gap of a halide in r²SCAN is typically 25 to 35% too narrow, by our tests."], "values": {"bulk_modulus_GPa": 46.4, "shear_modulus_GPa": 25.6, "young_modulus_GPa": 64.9, "poisson_ratio": 0.27, "elastically_stable": true, "elastic_constants_GPa": {"C11": 97.9, "C12": 20.7, "C44": 19.4}, "density_g_per_cm3": 3.52, "hydrostatic_bulk_modulus_GPa": 46.4, "bulk_modulus_bounds_GPa": [46.4, 46.4], "shear_modulus_bounds_GPa": [24.2, 27.1], "universal_anisotropy_index": 0.6, "bulk_over_shear_modulus": 1.81, "young_moduli_along_x_y_z_GPa": [90.7, 90.7, 90.7], "linear_compressibilities_along_x_y_z_per_TPa": [7.18, 7.18, 7.18], "longitudinal_sound_speed_km_per_s": 4.79, "transverse_sound_speed_km_per_s": 2.7, "mean_sound_speed_km_per_s": 3.0, "debye_temperature_K": 358, "minimum_lattice_thermal_conductivity_W_per_m_K": 0.91}, "structure": {"cell": {"a": 8.539}, "sites": [["K", "8c", 0.25, 0.25, 0.25], ["Na", "4a", 0, 0, 0], ["In", "4b", 0.5, 0.5, 0.5], ["F", "24e", 0.258, 0, 0]], "relaxed_in": "r²SCAN", "starting_structure": "a calculated one from the Materials Project"}, "ground_state": {"method": "r²SCAN", "program": "dft", "energy_above_hull_meV_per_atom": 10, "magnetic_order": "none"}, "notes_on_the_results": {"notes": ["The remaining notes are on the crystal's structure and ground state.", "The crystal lies 10 meV per atom above another structure of this formula, one from OQMD in space group P2_1/c."]}, "run_times": {"this_property": ["r²SCAN relaxation in a fixed cell for the elastic constants, 2 runs (10 atoms, 5×5×5 k-mesh, 3 steps): 12 to 13 s each on 4 vCPUs (AMD EPYC)."]}}